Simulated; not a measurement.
{"formula": "LaFeSiN", "space_group": "P4/nmm", "property": "relaxed structure and formation energy", "method": {"name": "r²SCAN", "program": "dft", "known_error": "On magnetic metals in our tests, it missed measured formation enthalpies by 0.08 eV per atom and volumes by 2% on average. Its competing phases and elements may have used one too. Put on one zero, their energies agreed within 0.13 meV per atom in nine of ten, but about one magnetic run in fifty ended in another state."}, "notes": ["A learned potential took the relaxation's first steps, and DFT finished it. No distortion of lower symmetry was looked for, except any that an order of spins or orbitals brings, so the crystal may be unstable against one.", "The hull is built from a list of measured and predicted phases of these elements, in the same method. Most of those were relaxed by a learned potential and then loosely by DFT, which in a few left the potential's cell as it was.", "In our tests the cohesive energies of 22 transition metals missed by 0.4 eV per atom on average, and a compound carries its elements' errors in proportion.", "The states at the Fermi level are averaged over about 0.1 eV.", "Our list of phases has no other structure of this formula, so none was compared.", "r²SCAN can give a metal moments that are too large, or that the real one lacks, and can choose the wrong order."], "structure": {"origin_choice": 2, "cell": {"a": 3.797, "c": 8.634}, "sites": [["La", "2c", 0.25, 0.25, 0.3436], ["Fe", "2a", 0.75, 0.25, 0], ["Si", "2c", 0.25, 0.25, 0.839], ["N", "2c", 0.25, 0.25, 0.6336]], "relaxed_in": "r²SCAN", "before_relaxation": {"source": "a guess, made by putting other elements into another crystal's structure, and relaxing or resizing it with learned potentials", "space_group": "P4/nmm", "origin_choice": 2, "cell": {"a": 3.798, "c": 8.636}, "sites": [["La", "2c", 0.25, 0.25, 0.3438], ["Fe", "2a", 0.75, 0.25, 0], ["Si", "2c", 0.25, 0.25, 0.8375], ["N", "2c", 0.25, 0.25, 0.6333]]}}, "values": {"formation_energy_eV_per_atom": -1.024, "energy_above_hull_meV_per_atom": 0, "cohesive_energy_eV_per_atom": 5.54, "band_gap_eV": 0.0, "states_at_fermi_level_per_eV_per_atom": 0.26, "unenhanced_sommerfeld_coefficient_mJ_per_K2_per_mol_of_atoms": 0.62, "density_g_per_cm3": 6.32, "volume_Å3_per_atom": 15.56, "magnetic_order": "ferromagnetic", "kind_of_order_is_decided_in_this_method": true, "net_moment_μB_per_formula_unit": 1.93, "dimensions_of_bonding": 3, "is_polar": false, "nearest_neighbours_Å": {"Si–N": 1.77, "Fe–Si": 2.35, "La–N": 2.5}, "neighbours": {"La": "5 N (1 at 2.50 and 4 at 2.69 Å), 4 Si at 3.11 Å, 4 Fe at 3.52 Å and 8 La (4 at 3.80 and 4 at 3.81 Å)", "Fe": "4 Si at 2.35 Å and 4 Fe at 2.68 Å", "Si": "1 N at 1.77 Å, 4 Fe at 2.35 Å and 4 La at 3.11 Å", "N": "1 Si at 1.77 Å and 5 La (1 at 2.50 and 4 at 2.69 Å) [NSiLa₅ octahedron, angles 86 to 94°]"}, "shortest_distances_of_other_pairs_Å": {"Si–Si": 3.8}, "lowest_mixture_of_other_formulas": [{"formula": "LaFe3Si2", "space_group": "P6_3/mmc", "share_of_atoms": 0.396, "formation_energy_eV_per_atom": -0.456, "structure_is_from": "Alexandria"}, {"formula": "La5Si3N9", "space_group": "Cmce", "share_of_atoms": 0.317, "formation_energy_eV_per_atom": -1.586, "structure_is_from": "the Materials Project"}, {"formula": "La3Fe2Si2N3", "space_group": "I4/mmm", "share_of_atoms": 0.261, "formation_energy_eV_per_atom": -1.13, "structure_is_from": "OQMD"}, {"formula": "La10Si8N3", "space_group": "P-62m", "share_of_atoms": 0.026, "formation_energy_eV_per_atom": -1.039, "structure_is_by_analogy": true}], "energy_above_that_mixture_meV_per_atom": -18}, "notes_on_the_results": {"notes": ["Through its 5 N, La shares edges with 8 La, and corners with 4 La (La–N–La 172°). That count leaves out Fe and Si.", "The formation energy is relative to double hcp La, ferromagnetic bcc Fe, diamond Si and N₂ molecules.", "The relaxed crystal is itself among the listed phases, one built by analogy with a form of LaCoSiN.", "Its electrons could fill whole bands, but these overlap the next by at least 1.42 eV."]}, "run_times": {"relaxation_and_ground_state": ["The learned potential PET-OMat, first guess at the structure, which DFT may not use (8 atoms): 12 s on 4 vCPUs (AMD EPYC).", "r²SCAN single point, 12 runs (8 atoms): from 8 s (384 k-points, light settings) to 21 s (384 k-points, spin-polarised, light settings) on 4 vCPUs (AMD EPYC), summing to 2.9 min.", "r²SCAN single point, 15 runs (spin-polarised): from 7 s (16 atoms, 243 k-points, light settings) to 64 s (32 atoms, 200 k-points) on 16 vCPUs, summing to 4.6 min.", "r²SCAN relaxation, 3 runs (spin-polarised): from 14 s (8 atoms, 294 k-points, 8 steps) to 75 s (32 atoms, 90 k-points, 6 steps) on 16 vCPUs (AMD EPYC), summing to 2.2 min.", "r²SCAN relaxation (8 atoms, 294 k-points, 6 steps): 19 s on 4 vCPUs (AMD EPYC).", "r²SCAN single point with band energies (8 atoms, 648 k-points, bands at 178 k-points, spin-polarised): 12 s on 16 vCPUs (AMD EPYC).", "Together these used 2.1 vCPU-hours."]}}